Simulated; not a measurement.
{"formula": "Sr3(BO3)P", "space_group": "P6_3/mmc", "property": "point defect", "of": {"defect": "S on P's site"}, "method": {"name": "r²SCAN supercell at one k-point, searched from several starting structures in PBEsol, corrected for its size, and set against HSE06's band edges", "program": "VASP 6.6.1, with our DFT code for the band edges and the permittivity, and pydefect 0.10.1 for the correction", "known_error": "Twenty donors' levels were 0.15 eV from measured ones on average, but the seven deeper than 0.1 eV were 0.4 off and the worst 1.4; formation energies were 0.5 eV off for Schottky and Frenkel pairs, nearly all in halides, and a like calculation of neutral oxygen vacancies was 0.8 eV off."}, "notes": ["Charges from +1 to −1 were calculated, in a supercell of 64 atoms whose images lie 10.5 Å apart. There, at one mean-value k-point, away from Γ, VASP relaxed eleven defect structures with PBEsol, and then, with r²SCAN, the best at each charge that the defect held. A relaxation stops, often at its first step in the second functional, once it is predicted to gain under 4 meV more in the first or 8 meV in the second, and that gain is counted. One that runs out of steps may have up to 50 meV left. The size correction (after Kumagai and Oba) uses a static permittivity of 10.5 to 12.6 by axis.", "Aligned by the mean electrostatic potential, HSE06's valence-band top lies 0.37 eV below r²SCAN's, and its conduction-band bottom 0.03 eV below r²SCAN's, whose gap is 2.57 eV with the supercell's settings. Unless it is said below, a deep level stays put while those edges move, so its depth changes by that edge's shift.", "The remaining notes are on the crystal's structure and ground state.", "The gap in r²SCAN is typically 20 to 30% too narrow, by our tests."], "caution": "Some of these results are doubtful; see the notes after them.", "structure": {"cell": {"a": 5.262, "c": 12.742}, "sites": [["Sr", "2b", 0, 0, 0.25], ["Sr", "4f", "1/3", "2/3", 0.6009], ["B", "2c", "1/3", "2/3", 0.25], ["P", "2a", 0, 0, 0], ["O", "6h", 0.4845, 0.969, 0.25]], "relaxed_in": "r²SCAN", "starting_structure": "a measured one from the Crystallography Open Database"}, "values": {"host_band_gap_eV": 2.91, "stable_charges": [1, 0], "further_charges_may_be_stable": true, "transition_levels": [{"charges": "+1/0", "above_valence_band_eV": null, "below_conduction_band_eV": null}], "formation_energy_with_fermi_level_at_valence_band_top_eV": {"+1": -1.14, "0": null}, "formation_energy_with_fermi_level_in_mid_gap_eV": 0.31, "growth_for_these_energies": {"favours_the_defect": "most", "chemical_potentials_from_elements_at_0_K_eV": {"S": -4.07, "P": -2.23}, "in_equilibrium_with": ["solid SrB₆ from the Materials Project", "solid Sr₃(BO₃)₂ from the Materials Project", "solid SrO from the Materials Project", "solid SrS from the Materials Project"]}}, "ground_state": {"method": "r²SCAN", "program": "our DFT code", "energy_above_hull_meV_per_atom": 0, "magnetic_order": "none"}, "notes_on_the_results": {"notes": ["The level (+1/0) isn't settled: at a charge of 0, the search for a trapped electron found only one that has at most a quarter of its orbital on any one atom, and whose depth this method can't give. Such a carrier can still be a small polaron that one atom shares with its neighbours. By r²SCAN or r²SCAN+rVV10, with the self-interaction taken out, most that we examined had over two thirds of their orbital on seven atoms. It isn't known whether the defect can turn negative.", "At a charge of +1, it has 8 Sr at 3.20 to 3.36 Å, where P had 8 Sr at 3.19 to 3.30 Å.", "At a charge of −1 the extra electrons spread widely from each of the search's usual starting structures that settled in PBEsol, whose conduction band lies too low. So four distorted starting structures were relaxed again at a k-point where that band lies 0.11 eV higher. None gave a settled structure with those electrons localised in the gap. A DX centre isn't ruled out.", "These further numbers aren't settled. A state at a charge of 0 isn't counted, since a carrier might trap itself more deeply. If it is counted, then by r²SCAN's own states, at +1, 0 and −1, (+1/0) lies 0.09 eV below the conduction-band bottom. At a charge of 0 the search for a trapped electron found one that is bound by 0.42 eV, but only 18% of it lies on its leading atom. The distortion that traps the electron costs 1.05 eV, so that its light would peak at 1.44 eV.", "These numbers aren't settled, and are only for information. With the Fermi level at the valence-band top, the formation energy came out at 1.74 eV or less at a charge of 0. A bound isn't a run's energy, but that of the next charge with a weakly bound carrier added.", "With the Fermi level at the valence-band top, the formation energy is 4.79 eV at a charge of −1. By these runs that charge is never stable, and in a larger cell the defect may not keep it.", "O₂ is taken as no richer than at 1000 K and 1 bar, and all else is at 0 K. With the Fermi level less than 1.14 eV above the valence-band top its energy is below zero, so it would form until it had pushed the Fermi level back.", "Only the nearest neighbours are listed, so longer bonds may be left out. HSE06 often makes so wide a gap too narrow, by a few tenths of an eV or, in the widest, by over 2 eV, so levels may lie further from one edge or both than is given, and one just inside the true gap may be missed. The edges' error also passes into the formation energies of charged states, and of those with a shallow or localised carrier."]}, "run_times": {"this_property": ["Our DFT code, r²SCAN single point (16 atoms, 50 k-points): 11 s on 4 vCPUs (AMD EPYC).", "Our DFT code, HSE06 single point with band energies (16 atoms, 50 k-points, bands at 2 k-points): 55 s on 16 vCPUs (AMD EPYC).", "Our DFT code, r²SCAN single point with band energies (16 atoms, 108 k-points, bands at 4 k-points): 12 s on 4 vCPUs (AMD EPYC).", "Our DFT code, r²SCAN DFPT Γ-point phonons, permittivity and Born charges with their ground state (16 atoms, 75 k-points, further k-points of its own for the field's response): 39 s on 16 vCPUs (AMD EPYC).", "pydefect, finite-size charge corrections, 15 runs: 1 to 3 s each on 4 vCPUs (AMD EPYC), summing to 33 s.", "Its runs, timed or not, include those on the perfect crystal, and any on an element, but not those behind its hull of competing phases."]}}